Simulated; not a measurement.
{"formula": "CeBS3", "space_group": "Pna2_1", "property": "band gap and magnetic moments under pressure", "method": {"name": "r²SCAN, from cells of slightly less and more volume with the shape and atoms relaxed, at 0 K", "program": "dft", "known_error": "In our tests of r²SCAN on nine mostly stiff crystals without moments, the gap's dE/d ln V was on average 1.0 eV from the measured one and its dE/dP 7 meV per GPa, though a soft crystal's error per GPa can be many times that, and those tests say nothing of a magnet's slopes."}, "notes": ["The remaining notes are on the crystal's structure and ground state.", "r²SCAN leaves the 4f electron of trivalent Ce at the Fermi level, which can make an insulator a metal. A partly filled 4f shell has several states in r²SCAN, and a calculation can end in one that is up to 0.1 eV per atom above the lowest.", "r²SCAN can choose the wrong magnetic order, or give one to a crystal that really has none."], "caution": "Some of these results are doubtful; see the notes after them.", "structure": {"cell": {"a": 7.687, "b": 6.023, "c": 8.979}, "sites": [["Ce", "4a", 0.115, 0.0733, 0], ["B", "4a", 0.147, 0.5953, 0.1711], ["S", "4a", 0.0023, 0.5941, 0.0132], ["S", "4a", 0.2029, 0.8658, 0.7024], ["S", "4a", 0.1721, 0.835, 0.2931]], "relaxed_in": "r²SCAN", "starting_structure": "a measured one from the Crystallography Open Database"}, "values": {"gap_slope_with_pressure_meV_per_GPa": -14.9, "gap_slope_with_log_volume_eV": 0.83, "least_direct_gap_slope_with_log_volume_eV": 0.76, "log_moment_slope_with_log_volume": 0.11, "hydrostatic_bulk_modulus_GPa": 55.9}, "ground_state": {"method": "r²SCAN", "program": "dft", "energy_above_hull_meV_per_atom": 0, "band_gap_eV": 0.93, "magnetic_order": "ferromagnetic"}, "notes_on_the_results": {"notes": ["With 2% less and more volume (steps of 0.02 in ln V), and the shape and atoms relaxed, in the same magnetic order, the pressure changes by +1.17 and −1.07 GPa, which is a bulk modulus of 55.9 GPa. Each 1% of volume changes a by 0.51%, b by 0.24% and c by 0.25%.", "The r²SCAN gap changes by −20 meV when squeezed and by +14 meV when stretched, so dE/d ln V is 0.83 eV and dE/dP is −14.9 meV per GPa.", "The least direct gap changes by −16 meV when squeezed and by +15 meV when stretched, so its dE/d ln V is 0.76 eV and its dE/dP is −13.6 meV per GPa.", "The integral of the spin density's size, which is 0.22 μB per atom, changes by −0.22% when squeezed and by +0.23% when stretched, so d ln m/d ln V is 0.11. The net moment doesn't change.", "Its elastic constants didn't settle whether the structure is mechanically stable, and these results are for it with its symmetry kept.", "A slope of under 1 eV in the volume is within the method's error, so even its sign is unsure.", "The remaining notes are on the crystal's structure and ground state.", "Beside the open 4f shell of trivalent Ce, the gap in r²SCAN usually opens at the 4f levels, and one of this size was typically a third of HSE06's in our tests."]}, "run_times": {"this_property": ["r²SCAN relaxation in a fixed cell, 6 runs (20 atoms, 96 k-points, spin-polarised): from 2.5 min (4 steps) to 10 min (7 steps) on 16 vCPUs, summing to 41 min.", "r²SCAN single point with band energies, 3 runs (20 atoms, 96 k-points, spin-polarised): from 2.4 min (bands at 30 k-points) to 4.2 min (bands at 47 k-points) on 16 vCPUs (AMD EPYC), summing to 11 min.", "Together these used 14 vCPU-hours."]}}